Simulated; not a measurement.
{"formula": "Pr2GeO4(CN2)", "space_group": "P-1", "property": "relaxed structure and formation energy", "method": {"name": "r²SCAN", "program": "our DFT code", "known_error": "On compounds of trivalent lanthanides with 4f in the core in our tests, it missed measured volumes by 1.5% and five formation enthalpies by 0.1 eV per atom on average. Its competing phases and elements may have used any of our builds. Put on one zero, their energies agreed within 0.13 meV per atom in nine of ten, but about one magnetic run in fifty ended in another state."}, "notes": ["A learned potential took the relaxation's first steps, and DFT finished it. No distortion of lower symmetry was looked for, except any that an order of spins or orbitals brings, so the crystal may be unstable against one.", "The hull is built from a list of measured and predicted phases of these elements, in the same method. Most of those were relaxed by a learned potential and then loosely by DFT, which in a few left the potential's cell as it was.", "A label such as Pr1 counts that element's sites, in the structure's order.", "Our list of phases has no other structure of this formula, so none was compared.", "Pr is calculated as trivalent, with its 4f electrons held in the core, so their moment and levels are left out. Its PAW file is pslibrary's, regenerated with an added f projector that was set by agreement with VASP.", "Holding 4f in the core leaves false steps in formation energy from one lanthanide to the next. In our tests against measurement, and relative to La₂O₃, the sesquioxides in plain r²SCAN are bound too weakly by 0.4 eV for each Pr, 0.25 for Nd and 0.1 for Sm, and too strongly by up to 0.1 for Tb to Er and 0.2 for Tm. Gd's and Lu's, with 4f in the valence, are 0.15 and 0.2 too weak on that scale. The steps are smaller in alloys. The energy above the hull mostly cancels these steps. A frozen 4f shell overstates the lanthanides' contraction. In our r²SCAN tests against measured cells, insulators' volumes were typically 2% too large with Pr or Nd and 1 to 2% too small with Dy to Tm, against 0.5% too large with Y, La or Lu. Pr's filled 4f level can really lie above the anions' bands, and narrow the gap greatly. Pr₂O₃'s measured optical gap is 3.9 eV (quoted by Boust et al., arXiv:2110.00400), while in our test HSE06 gave 5.3 with Pr's 4f shell frozen.", "The gap in r²SCAN is usually too narrow, unless a real 4f level lies inside it."], "structure": {"cell": {"a": 6.599, "b": 6.775, "c": 6.921, "alpha": 85.74, "beta": 72.18, "gamma": 73.7}, "sites": [["Pr", "2i", 0.0427, 0.1739, 0.2229], ["Pr", "2i", 0.4299, 0.2624, 0.6656], ["Ge", "2i", 0.4572, 0.7941, 0.8197], ["C", "2i", 0.0671, 0.6745, 0.3097], ["O", "2i", 0.2116, 0.9947, 0.8869], ["O", "2i", 0.3529, 0.1086, 0.3797], ["O", "2i", 0.3783, 0.6297, 0.6891], ["O", "2i", 0.3938, 0.2764, 0.0104], ["N", "2i", 0.0208, 0.4388, 0.7439], ["N", "2i", 0.1477, 0.7947, 0.367]], "relaxed_in": "r²SCAN", "before_relaxation": {"source": "a calculated one from the Open Quantum Materials Database", "space_group": "P-1", "cell": {"a": 6.574, "b": 6.707, "c": 6.872, "alpha": 84.38, "beta": 71.51, "gamma": 73.51}, "sites": [["Pr", "2i", 0.0404, 0.1786, 0.2208], ["Pr", "2i", 0.4307, 0.2581, 0.6638], ["Ge", "2i", 0.4587, 0.7863, 0.8227], ["C", "2i", 0.0683, 0.6782, 0.3047], ["O", "2i", 0.213, 0.9929, 0.8898], ["O", "2i", 0.3466, 0.1125, 0.3825], ["O", "2i", 0.3752, 0.6269, 0.6888], ["O", "2i", 0.3887, 0.2884, 0.0074], ["N", "2i", 0.0195, 0.4322, 0.7559], ["N", "2i", 0.1494, 0.7956, 0.3677]]}}, "values": {"formation_energy_eV_per_atom": -2.151, "energy_above_hull_meV_per_atom": 7, "band_gap_eV": 3.98, "gap_is_direct": false, "least_direct_gap_eV": 4.09, "density_g_per_cm3": 5.39, "volume_Å3_per_atom": 14.14, "magnetic_order_without_4f_moments": "none", "dimensions_of_bonding": 3, "is_polar": false, "nearest_neighbours_Å": {"C–N": 1.22, "Ge–O": 1.71, "Pr–O": 2.33}, "neighbours": {"Pr1": "5 O at 2.49 to 2.62 Å and 3 N (1 at 2.55, 1 at 2.67 and 1 at 2.73 Å)", "Pr2": "6 O at 2.33 to 2.72 Å and 2 N at 2.53 and 2.64 Å", "Ge": "4 O (1 at 1.71, 2 at 1.76 and 1 at 1.78 Å) [GeO₄, with angles of 100 to 127°]", "C": "2 N at 1.22 and 1.23 Å (177° apart)", "O1, O2 and O3": "1 Ge at 1.76 to 1.78 Å and 3 Pr at 2.43 to 2.72 Å", "O4": "1 Ge at 1.71 Å and 2 Pr at 2.33 and 2.58 Å", "N1": "1 C at 1.22 Å and 2 Pr at 2.53 and 2.55 Å", "N2": "1 C at 1.23 Å and 3 Pr (1 at 2.64, 1 at 2.67 and 1 at 2.73 Å)"}, "shortest_distances_of_other_pairs_Å": {"Pr–Ge": 3.24, "Pr–Pr": 3.97}, "lowest_mixture_of_other_formulas": [{"formula": "Pr2GeO5", "space_group": "P2_1/c", "share_of_atoms": 0.533, "formation_energy_eV_per_atom": -3.043, "structure_is_by_analogy": true}, {"formula": "Pr2O2(CN2)", "space_group": "P-3m1", "share_of_atoms": 0.233, "formation_energy_eV_per_atom": -2.233, "structure_is_from": "the Materials Project"}, {"formula": "N2", "space_group": "Pa-3", "share_of_atoms": 0.089, "formation_energy_eV_per_atom": -0.016, "structure_is_from": "the Materials Project"}, {"formula": "Ge3N4", "space_group": "P6_3/m", "share_of_atoms": 0.078, "formation_energy_eV_per_atom": -0.164, "structure_is_from": "the Materials Project"}, {"formula": "C", "share_of_atoms": 0.067}], "energy_above_that_mixture_meV_per_atom": 7}, "notes_on_the_results": {"notes": ["Through its 5 O and 3 N, Pr1 shares edges with 6 Pr and 2 Ge, and corners with 2 Pr and 1 Ge. Through its 6 O and 2 N, Pr2 shares edges with 6 Pr and 2 Ge, and corners with 2 Pr and 2 Ge. Through its 4 O, Ge shares edges with 4 Pr, and corners with 3 Pr. That count leaves out C.", "The formation energy is relative to double hcp Pr, diamond Ge, graphite, O₂ molecules and N₂ molecules.", "No moments survive from a start with parallel spins.", "The band gap is indirect, from the zone-boundary point k = (0.5, 0.5, 0.5) to Γ. The least direct gap lies at the zone-boundary point k = (0.5, 0.5, 0.5). Here k is in the reciprocal axes of the conventional cell."]}, "run_times": {"relaxation_and_ground_state": ["The learned potential PET-OMat, first guess at the structure, which DFT may not use (20 atoms): 11 s on 4 vCPUs (AMD EPYC).", "Our DFT code, r²SCAN single point, 2 runs (20 atoms): 6 s (36 k-points, spin-polarised) and 27 s (150 k-points) on 16 vCPUs.", "Our DFT code, r²SCAN relaxation (20 atoms, 36 k-points, 6 steps): 9 s on 16 vCPUs (Intel Xeon).", "Our DFT code, r²SCAN single point with band energies, 3 runs (20 atoms, 36 k-points): from 5 s (bands at 30 k-points) to 23 s (bands at 154 k-points) on 16 vCPUs, summing to 34 s.", "Together these used 21 vCPU-minutes."]}}